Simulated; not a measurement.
{"formula": "Pt2ZrO6", "space_group": "P-31m", "property": "dielectric response", "method": {"name": "r²SCAN perturbation theory, at 0 K", "program": "dft", "known_error": "In our tests against measurements, in r²SCAN, electronic permittivities over 5, in transition metals' compounds, were typically 16% too high (12 crystals), and static ones under 20 in those compounds were 13% off (10, mostly measured at room temperature)."}, "notes": ["The indices and the reflectance, at normal incidence, hold well below the gap and above the vibrations, and the polarisability is by Clausius and Mossotti's relation. A single permittivity is a mean over directions, and the single index and the reflectance follow from the mean electronic permittivity. The principal indices are listed lowest first, and the birefringence is their spread.", "Tensors have x along a and y in the plane of a and b, and a Born tensor is that of the atom at its site's listed position, with a row for each direction of the field.", "The listed frequencies are harmonic, at Γ and transverse, with each degenerate set given once. Stability away from Γ wasn't calculated.", "The values leave out spin–orbit coupling.", "The remaining notes are on the crystal's structure and ground state.", "In our tests on compounds of Rh, Ir, Pd, Pt or Au with oxygen or a halogen, the gap in r²SCAN was typically 30 to 50% narrower than HSE06's, which may itself be too wide.", "With spin–orbit coupling a gap in r²SCAN is usually too narrow, so it needn't be nearer the real one than the gap without."], "caution": "Some of these results are doubtful; see the notes after them.", "values": {"static_permittivity": 18.2, "electronic_permittivity": 7.22, "ionic_permittivity": 10.9, "refractive_index": 2.69, "principal_refractive_indices": [2.486, 2.783, 2.783], "birefringence": 0.297, "reflectance_below_the_gap": 0.209, "electronic_polarisability_Å3_per_formula_unit": 16.7, "static_permittivity_tensor": [[17.7, 0, 0], [0, 17.7, 0], [0, 0, 19.0]], "electronic_permittivity_tensor": [[7.75, 0, 0], [0, 7.75, 0], [0, 0, 6.18]], "born_charges_e": [{"site": "Pt", "mean": 3.37, "tensor": [[4.0, 0, 0], [0, 4.0, 0], [0, 0, 2.09]]}, {"site": "Zr", "mean": 6.92, "tensor": [[6.62, 0, 0], [0, 6.62, 0], [0, 0, 7.52]]}, {"site": "O", "mean": -2.28, "tensor": [[-2.38, 0, 1.5], [0, -2.49, 0], [1.67, 0, -1.95]]}], "infrared_active_frequencies_cm-1": [196, 205, 266, 316, 522, 526, 636], "permittivity_that_each_adds": [2.21, 3.41, 0.77, 0.06, 2.99, 1.29, 0.2], "other_optical_frequencies_cm-1": [157, 255, 332, 414, 502, 553, 582, 610, 744], "highest_polar_longitudinal_frequency_cm-1": 697}, "structure": {"cell": {"a": 5.198, "c": 4.426}, "sites": [["Pt", "2c", "1/3", "2/3", 0], ["Zr", "1b", 0, 0, 0.5], ["O", "6k", 0.3406, 0, 0.2365]], "relaxed_in": "r²SCAN", "starting_structure": "a calculated one from the Alexandria database"}, "ground_state": {"method": "r²SCAN", "program": "dft", "energy_above_hull_meV_per_atom": 68, "magnetic_order": "none"}, "notes_on_the_results": {"notes": ["The k-mesh may be coarse for the vibrations. It wasn't refined further, since a small error in their forces would change the static permittivity by under 4%.", "Of the 10.9 that the ions add to the mean permittivity, 3.41 comes from the vibration at 205 cm⁻¹ (kinetic energy 83% Zr and 13% Pt), 2.99 from that at 522 cm⁻¹ (84% O and 16% Pt) and 2.21 from that at 196 cm⁻¹ (80% Zr and 11% O). The polar vibrations' mean frequency, weighted by what each adds and taken over inverse squares, is 256 cm⁻¹.", "The lowest optical vibration's kinetic energy is 91% Pt, and the highest one's 100% O.", "The structure's symmetry forbids piezoelectricity."]}, "run_times": {"this_property": ["r²SCAN DFPT Γ-point phonons, permittivity and Born charges with their ground state (9 atoms, 150 k-points, further k-points of its own for the field's response): 37 s on 16 vCPUs (Intel Xeon)."]}}